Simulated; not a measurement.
{"step": "iPr-amd* → CH3CH(CH2)NC(CH3)NCH(CH3)CH3* + H*", "abbreviations": {"iPr-amd": "N,N'-diisopropylacetamidinate, C8H17N2"}, "face": "CoAl(110)", "about": "Part of a network of reactions for the thermal atomic layer deposition of CoAl on itself. The slab was cut from the crystal at rev-vdW-DF2's lattice (a = 2.839 Å), and is 6.2 Å thick, with its lowest 50% of atoms held and Al and Co outermost. It's the face that NiAl and RhAl have lowest in rev-vdW-DF2, and its surface energy is 5% above that of CoAl's own lowest, (210), at the middle of the film's range of chemical potentials. In rev-vdW-DF2's tests of this slab with Cl, CO and an adatom, a finer k-mesh than the energies' moved an energy of adsorption by up to 0.02 eV (0.8%), a wider cell (where the site was the same) by 0.006 eV (0.3%), and more held layers by 0.04 eV (1.9%), where the percentages are of those energies' mean size. The clean slab has no moment in rev-vdW-DF2, but r²SCAN+rVV10 has a magnetic state that is 41 meV an atom lower, which isn't used.", "method": "Plane-wave PAW DFT in our DFT code. rev-vdW-DF2 made the structures and vibrations, from starts that learned potentials proposed, and r²SCAN+rVV10, optB88-vdW and RPBE are single points on those structures. optB88-vdW is close kin to rev-vdW-DF2, so their agreement shows little, and RPBE has no dispersion, so it binds large fragments too weakly. A star marks what is adsorbed. Each fragment is alone in its cell on a clean face, where a film that grows is crowded and rough. Energies are electronic, with no zero-point energy unless they say so. The slab is Al56Co56, with its lowest 56 atoms held, in a cell of 1.60 nm² by 25 Å, with a dipole correction. Its k-mesh is 2×2 shifted for structures and 2×2 shifted for energies, which are extrapolated from a Gaussian smearing of 0.2 eV. Each energy had a search for lower electronic states. rev-vdW-DF2's also tested for a magnet, and the other methods have spin only where it found one. Wavenumbers are with the slab held still, so by the reduced mass the stretch of a bond to one of its atoms is too low, by up to about half where that atom is much the lighter. Reactants and products are each at their lowest found, and apart, from runs that aren't among those timed here. Atoms count as bonded within 1.22 times the sum of their covalent radii plus 0.1 Å, and hollows of different stacking aren't told apart.", "search": "The learned potential PET-MAD began 18 scans and 40 guesses with the bonds half made, and refined the lowest, which it also tried at 24 other places. Another learned potential climbed from 32 copies of the lowest tops. DFT tried 2 of the lowest paths, and a lower one may exist. Moves between sites and conformers are taken to be faster than the step. One calculator jumped between all these structures, which is the likely cause of any warning on its trajectory's energy.", "known_errors": ["Against 15 barriers of small molecules on Ru, Rh, Ir and NiAl, derived from measurements (three are those of functionals that match molecular beams, one of them RPBE), the mean absolute error was 0.41 eV (46% of the mean size) in rev-vdW-DF2, 0.50 (55%) in r²SCAN+rVV10, 0.35 (39%) in optB88-vdW and 0.16 (18%) in RPBE. On average rev-vdW-DF2 put the 7 from the gas 0.56 eV (77%) too low, the 5 splittings on the surface 0.29 eV (31%) too low and the 3 recombinations 0.28 eV (22%) too high. In rev-vdW-DF2, 29 differences between them of over 0.2 eV (0.87 on average) were 58% off, and 86% had the right sign. So rev-vdW-DF2 missed our pass mark (0.2 eV and 25%, with differences under 50% off and 85% right in sign). RPBE met it. Trends between faces are barely tested. No measured case had a halogen, a precursor or a large ligand, or was on Mo or a silicide.", "A random 162 steps were searched again on PET-MAD alone, about three times as hard and from another seed. In rev-vdW-DF2 its top was over 0.1 eV lower (about 14% of a typical barrier) in 24, and that much higher in 11. Only 10 of the lower ones were converged saddles that lead to the products, and those were at most 0.5 eV lower.", "As a test of the program alone, VASP made r²SCAN+rVV10 single points on the same structures for 1099 steps of smaller fragments without spin. Its barriers differed from our DFT code's by a mean 0.004 eV (0.6% of their mean size), and by at most 0.03."], "outcome": "The top is a saddle that was converged on DFT's forces, with a negative curvature along its mode. DFT relaxations from its two sides gave the structures before and after it. Those could stop at 0.05 eV/Å, so either may be a shelf and no true minimum.", "top_above_the_reactants_eV": {"rev-vdW-DF2": 0.37, "r²SCAN+rVV10": 0.28, "optB88-vdW": 0.47, "RPBE": 0.43, "range": "0.19 eV, 49% of their mean size (0.19 eV without RPBE)"}, "reaction_energy_eV": {"rev-vdW-DF2": -0.71, "r²SCAN+rVV10": -0.93, "optB88-vdW": -0.59, "RPBE": -0.55, "range": "0.38 eV, 55% of their mean size (0.34 eV without RPBE)", "signs": "agree"}, "rates": {"about": "By transition-state theory, at kT/h over the highest in free energy of the top and the two sides, with no tunnelling, diffusion or count of equivalent paths. Where two fragments meet, a constant is per site, and is to be multiplied by both coverages. The adsorbate's atoms vibrate harmonically on a rigid slab, with imaginary modes and those under 50 cm⁻¹ raised to that, which understates the entropy of what is loosely bound.", "°C": [200, 300, 400], "forward": {"rev-vdW-DF2_zero_point_change_to_the_top_eV": -0.15, "rev-vdW-DF2_prefactor_over_the_top_at_300_°C_per_s": "7.0e+12", "log10_rate_constant_per_s": {"rev-vdW-DF2": [10.4, 10.9, 11.3], "r²SCAN+rVV10": [11.4, 11.7, 11.9], "optB88-vdW": [9.4, 10.0, 10.5], "RPBE": [9.7, 10.3, 10.7], "range": [2.0, 1.7, 1.4], "range_without_RPBE": [2.0, 1.7, 1.4]}}, "backward": {"rev-vdW-DF2_zero_point_change_to_the_top_eV": 0.03, "rev-vdW-DF2_prefactor_over_the_top_at_300_°C_per_s": "1.2e+13", "log10_rate_constant_per_s": {"rev-vdW-DF2": [1.3, 3.4, 4.8], "r²SCAN+rVV10": [-0.1, 2.2, 3.9], "optB88-vdW": [1.5, 3.6, 5.0], "RPBE": [2.3, 4.2, 5.6], "range": [2.4, 2.0, 1.7], "range_without_RPBE": [1.6, 1.4, 1.1]}}}, "in_rev-vdW-DF2": {"apart": {"iPr-amd*": "C to 1 Co; N to 1 Al and 1 Co (×2)", "CH3CH(CH2)NC(CH3)NCH(CH3)CH3*": "C to 1 Al and 1 Co; H to 1 Co; N to 1 Al and 1 Co (×2); C to 1 Co", "H*": "H to 2 Co"}, "along_the_path": {"before": {"eV_against_the_top_on_the_structures_mesh": -0.19, "parting_C24–H26_Å": 1.15, "bonded": "C to 1 Co; N to 1 Al and 1 Co (×2); H to 1 Co"}, "top": {"eV_against_the_top_on_the_structures_mesh": 0.0, "parting_C24–H26_Å": 1.45, "bonded": "C to 1 Co (×2); N to 1 Al and 1 Co (×2); H to 1 Co"}, "after": {"eV_against_the_top_on_the_structures_mesh": -0.57, "parting_C24–H26_Å": 2.37, "bonded": "C to 1 Co (×2); N to 1 Al and 1 Co (×2); H to 1 Al and 2 Co"}}, "at_the_top": {"bonds_to_the_slab_Å": {"C5–Co(s)": [2.02], "N6–Al(s)": [1.97], "N6–Co(s)": [2.03], "N17–Al(s)": [1.99], "N17–Co(s)": [2.07], "C24–Co(s)": [2.17], "H26–Co(s)": [1.56]}, "own_bonds_Å": {"C1–C5": 1.51, "C5–N6": 1.45, "N6–C7": 1.51, "C7–C9": 1.52, "C7–C13": 1.53, "C5–N17": 1.4, "N17–C18": 1.5, "C18–C20": 1.53, "C18–C24": 1.54}, "bader_charge_e": -1.47, "bader_charges_e": {"C1": 0.02, "C5": 0.57, "N6": -1.24, "C7": 0.31, "C9": 0.02, "C13": 0.01, "N17": -1.25, "C18": 0.3, "C20": 0.03, "C24": -0.19}, "work_function_eV": {"clean": 5.01, "with_it": 4.12}, "d_band_centre_of_the_bonded_atoms_when_clean_eV": -0.72, "largest_move_of_a_slab_atom_Å": 0.23, "wavenumbers_cm-1": "916i 60 74 89 114 151 166 188 214 218 227 245 256 261 288 299 330 390 400 404 436 443 480 551 569 610 648 711 773 812 860 887 899 920 925 955 975 1004 1023 1082 1094 1108 1121 1144 1155 1188 1240 1270 1279 1291 1327 1343 1349 1353 1365 1380 1417 1420 1426 1435 1439 1445 1455 1461 1747 2836 2838 2928 2932 2935 2940 2959 2983 2987 2994 3006 3015 3020 3025 3028 3063", "structure_Å": "C1 0.00 0.00 2.83; H2 1.07 0.24 2.82; H3 -0.29 -0.30 3.85; H4 -0.56 0.92 2.60; C5 -0.32 -1.06 1.80; N6 -1.73 -1.29 1.50; C7 -2.67 -1.57 2.64; H8 -3.59 -1.93 2.13; C9 -2.21 -2.71 3.53; H10 -1.87 -3.57 2.93; H11 -3.04 -3.05 4.17; H12 -1.39 -2.40 4.20; C13 -3.11 -0.33 3.44; H14 -3.38 0.49 2.77; H15 -4.00 -0.59 4.03; H16 -2.34 0.02 4.14; N17 0.56 -2.13 1.60; C18 1.75 -2.35 2.48; H19 2.42 -1.47 2.44; C20 1.36 -2.61 3.94; H21 0.89 -1.75 4.42; H22 0.67 -3.47 4.00; H23 2.26 -2.86 4.51; C24 2.53 -3.60 2.03; H25 3.39 -3.71 2.70; H26 3.54 -3.29 1.03; H27 1.92 -4.50 2.18; Co(s) 0.44 -0.89 -0.06; Al(s) -2.02 0.04 0.08; Co(s) -1.92 -2.46 -0.15; Al(s) 0.37 -3.36 0.04; Co(s) 2.75 -4.06 -0.08"}}, "notes": ["Whatever has over nine atoms other than H is in a wider cell than the rest. Each energy is taken against its own cell's clean slab."], "doubts": ["Some of these results are doubtful; see the notes after them."], "notes_on_the_results": {"doubts": ["The top had the program's warning on its electronic state: unconfirmed nonmagnetic state."]}, "run_times": ["a search for a fragment's poses with the learned potential PET-MAD (139 atoms): 1,004 s on 16 vCPUs (AMD EPYC).", "a search for a step's saddles with the learned potential PET-MAD (139 atoms): 1,055 s on 16 vCPUs (AMD EPYC).", "rev-vdW-DF2 search for a saddle and its ends in our DFT code, with the learned potential PET-MAD choosing the steps (139 atoms): 810 s on 16 vCPUs (AMD EPYC).", "rev-vdW-DF2 relaxation of a slab in our DFT code (112 atoms): 90 s on 16 vCPUs (AMD EPYC).", "rev-vdW-DF2 single point on a slab in our DFT code, with a search for lower electronic states, 3 runs (112 to 139 atoms): 39 to 8,686 s each on 16 vCPUs (AMD EPYC, Intel Xeon).", "r²SCAN+rVV10 single point on a slab in our DFT code, with a search for lower electronic states, 2 runs (112 to 139 atoms): 229 to 459 s each on 16 vCPUs (AMD EPYC, Intel Xeon).", "optB88-vdW single point on a slab in our DFT code, with a search for lower electronic states, 2 runs (112 to 139 atoms): 59 to 227 s each on 16 vCPUs (AMD EPYC, Intel Xeon).", "RPBE single point on a slab in our DFT code, with a search for lower electronic states, 2 runs (112 to 139 atoms): 37 to 47 s each on 16 vCPUs (AMD EPYC).", "searches for saddles and their ends with a learned potential, and not DFT (139 atoms): 29 s on one shared H100.", "rev-vdW-DF2 force constants of an adsorbate by finite differences in our DFT code, 5 runs (139 atoms): 655 to 1,815 s each on 16 vCPUs (AMD EPYC, Intel Xeon)."]}